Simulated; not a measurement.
{"subject": "A step of wet etching: the Ge–O bond of Ge(OH)F₂–OSiH₃, attacked in water by H₃PO₄, with 3 further water molecules", "context": "The cluster is a free molecule that stands for one site of SiGe's oxide, with no lattice to hold it. The etchant is met in hot phosphoric acid. Clusters and etchants are crossed systematically, so this needn't be a workable etch, and one step's rate isn't a film's etch rate.", "cluster_smiles": "[OH][Ge:1]([F])([F])[O:2][SiH3]", "etchant_smiles": "[OH:3]P(O)(O)=O", "numbered_atoms": "1 is the centre, 2 leaves it, and 3 or an atom like it attacks. Protons on N, O, S and halogens are free to move, so the names are of the starting forms.", "total_charge": 0, "method": {"search": "A learned potential (OrbMol-v2), with a correction for the solvent that we fitted to DFT, searched at random for the complexes, intermediates and saddles, with protons passing directly or by way of the other molecules. It kept only paths on which the named etchant breaks the named bond, though a water may bind the centre too, and which leave the cluster's other bonds whole. So an attack by another of the molecules, on another bond or on a capping group may be faster. Most of that search ran on a quicker network that we taught to copy the potential, which then refined the lowest. All structures are closed shells, so no path by way of radicals, or of the solid's own electrons and holes, was searched.", "structures_and_vibrations": "B3LYP-D4 in PySCF, in a C-PCM continuum of water with SMD's radii (but at least 2 Å for metals), then converged the lowest candidates, followed each saddle downhill to both its ends by relaxations in short steps, and gave the vibrations, by differences of its forces. Its basis is def2-SVP on H to F, and def2-TZVP on heavier atoms without the main groups' f functions, with diffuse functions on N, chalcogens and halogens. Every structure, vibration and energy here is from DFT or beyond. ", "energies": "Final energies are single points by PySCF, in the def2-TZVPD basis with density fitting, in SMD's continuum of water at 25 °C, with SMD18's radii for Br and I and at least 2 Å for each metal. Elements past Kr have def2's scalar-relativistic core potentials, and there is no other relativity, no spin–orbit coupling and no counterpoise correction. The second continuum is C-PCM, with 1.2 times the van der Waals radii (1.32 Å for H, and at least 2.4 Å for metals) and no surface tensions. The values in a vacuum are on the same structures. There most ions with two or more negative charges don't bind their last electrons, which only the basis holds in. CCSD(T) is a composite estimate of its basis limit in a vacuum, with ωB97M-V's solvation energy added: Hartree–Fock in quadruple zeta, MP2's correlation extrapolated from triple and quadruple zeta (both by PySCF), and Psi4's DLPNO-CCSD(T) less its local MP2 in triple zeta, with its normal cut-offs, but for a tight one on pairs and looser ones on triples. The bases are jun-cc-pV(n+d)Z for H, B to F and Al to Cl, cc-pwCVnZ for the d block, and aug-cc-pwCVnZ less its highest diffuse shell for the heavier p block, with core potentials from Cu on. The d block's outer cores and the heavier p block's d shells are correlated, and other cores are frozen. On 14 small reactions of ours, the local approximation was 0.014 eV (0.6% of their mean size) from canonical CCSD(T) on average, and at most 0.04 eV (3%), and bound every complex a little too weakly.", "charges_and_bond_orders": "Charges, Wiberg's bond orders (both in intrinsic atomic orbitals) and frontier levels are ωB97M-V's in SMD. Atoms are numbered by their lines in that point's own structure, and angles are in degrees.", "free_energies": "A free energy adds to each method's energy the zero-point and thermal terms of a rigid rotor and harmonic oscillator, with Grimme's free-rotor entropy for soft modes, at 1 mol/L. Each state is the lowest arrangement that was found for it, with no symmetry number or entropy of conformers, so values are for one bond. Changes of conformer and of hydrogen bonds, the moves of protons away from an intermediate's centre or within the reactants' and products' complexes, and a metal's uptake of water are all taken to be fast.", "barriers_and_rates": "The barrier is the largest rise in free energy along the path, from the separate reactants, their complex, or any intermediate that is reached before that rise's top. B3LYP-D4, with estimated thermal terms, judges which minima off the path are so reached. But where such a minimum seemed deep enough to raise the barrier, and its way in lay within about 30 kJ/mol of that top, ωB97M-V at 25 °C settles it for all methods. Every method's barrier is along the path that is lowest by ωB97M-V, which needn't be its own lowest. Rates are Eyring's, with no tunnelling or recrossing. The continuum is that of pure water at 25 °C at every temperature, which is a rough stand-in for a hot or concentrated bath, and its own entropy is counted in the energy. Bringing molecules together costs a gas's entropy here, so a barrier from the separate reactants probably grows too fast with temperature, by roughly 15 kJ/mol in 100 K, and these rates give no reliable activation energy."}, "known_errors": "These calculations missed their check against measurements, in every method. On 31 measured rates of molecules in water, ωB97M-V's barriers are 13 kJ/mol (17%) off on average, which is over a hundredfold in rate. It orders 49 of 53 clearly different pairs of molecules' rates rightly, but its differences are about as far off as the measured ones are large. Against 19 etch rates of Si, Ge and their compounds, each taken as one site's barrier, it's 27 kJ/mol (30%) off, and orders only 16 of 21 clear pairs rightly, so it doesn't predict selectivities. Its 22 activation energies are 30 kJ/mol (51%) too low on average. No molecule tested an oxidation, fluoride's attack on Si, or any bond of Si or Ge but Si–O, and nothing tested HfO₂, ZrO₂, a low-k film or any III–V compound but AlN. In our own tests, three new searches in place of the one, with an earlier and less thorough way of following them up, moved 102 barriers by 4 kJ/mol (6%) on average, 13 of them by over 10, and by at most 26. Converging and vibrating the structures again in a triple-zeta basis on every atom moved 21 smaller cases' barriers by 1.2 kJ/mol (1.4%) on average, and by at most 4. The forces leave out the grid's response. Adding it, on a finer grid, moved 34 structures' free energies by 0.3 kJ/mol on average (0.4% of a typical barrier), and by at most 3.", "separate_reactants": {"about": "The zero of every level is the cluster alone at 1 mol/L, and the etchant together with its waters at 1 mol/L, each in the continuum.", "cluster": {"centre": "Ge2", "centre's_charge": 1.94, "centre's_neighbours": [{"atoms": "Ge2–O5", "group": "O(Si), which leaves", "length_ang": 1.727, "bond_order": 0.81, "charge": -0.97, "hydrogen_bonds_accepted": 0}, {"atoms": "Ge2–O1", "group": "OH", "length_ang": 1.746, "bond_order": 0.84, "charge": -0.84, "hydrogen_bonds_accepted": 0, "angle_from_the_leaving_atom": 112}, {"atoms": "Ge2–F3", "group": "F", "length_ang": 1.743, "bond_order": 0.65, "charge": -0.56, "hydrogen_bonds_accepted": 0, "angle_from_the_leaving_atom": 109}, {"atoms": "Ge2–F4", "group": "F", "length_ang": 1.744, "bond_order": 0.65, "charge": -0.56, "hydrogen_bonds_accepted": 0, "angle_from_the_leaving_atom": 109}], "highest_filled_eV": -11.454, "lowest_empty_eV": 0.32}, "etchant_with_its_waters": {"molecules": "H₃PO₄ + 3 H₂O", "highest_filled_eV": -11.023, "imaginary_modes_counted_as_real_per_cm": ["14i"]}}, "mechanism": "associative: the centre takes a new group, and the bond breaks afterwards", "lowest_path_found": [{"point": "the reactants' complex", "molecules": "GeSiH₄O₂F₂ + H₃PO₄ + 3 H₂O", "free_energy_at_25_C_kJ_per_mol": {"ωB97M-V": 10.3, "PBE0-D3(BJ)": 9.5, "r²SCAN-D4": 3.5, "LC-ωPBE-D3(BJ)": 12.7, "ωB97M-V in C-PCM": 8.5}, "energy_without_thermal_terms_by_ωB97M-V_kJ_per_mol": -54.9, "centre": "Ge2", "centre's_charge": 1.88, "centre's_neighbours": [{"atoms": "Ge2–O5", "group": "O(Si), which leaves", "length_ang": 1.739, "bond_order": 0.79, "charge": -0.96, "hydrogen_bonds_accepted": 0}, {"atoms": "Ge2–O1", "group": "OH", "length_ang": 1.739, "bond_order": 0.87, "charge": -0.86, "hydrogen_bonds_accepted": 0, "angle_from_the_leaving_atom": 123}, {"atoms": "Ge2–F3", "group": "F", "length_ang": 1.758, "bond_order": 0.62, "charge": -0.58, "hydrogen_bonds_accepted": 0, "angle_from_the_leaving_atom": 102}, {"atoms": "Ge2–F4", "group": "F", "length_ang": 1.76, "bond_order": 0.61, "charge": -0.55, "hydrogen_bonds_accepted": 1, "angle_from_the_leaving_atom": 112}]}, {"point": "saddle 1", "what": "Between the two ends of its descents, Ge2–O11 forms and H27 moves from O11 to O14.", "unstable_mode_per_cm": "370i", "that_mode_mostly_changes": ["O14–H27", "O11–H27"], "free_energy_at_25_C_kJ_per_mol": {"ωB97M-V": 15.5, "PBE0-D3(BJ)": 12.9, "r²SCAN-D4": 3.6, "LC-ωPBE-D3(BJ)": 16.2, "ωB97M-V in C-PCM": 20.8}, "energy_without_thermal_terms_by_ωB97M-V_kJ_per_mol": -50.7, "centre": "Ge2", "centre's_charge": 1.85, "centre's_neighbours": [{"atoms": "Ge2–O5", "group": "O(Si), which leaves", "length_ang": 1.755, "bond_order": 0.76, "charge": -0.97, "hydrogen_bonds_accepted": 0}, {"atoms": "Ge2–O1", "group": "OH", "length_ang": 1.751, "bond_order": 0.84, "charge": -0.86, "hydrogen_bonds_accepted": 0, "angle_from_the_leaving_atom": 124}, {"atoms": "Ge2–F3", "group": "F", "length_ang": 1.783, "bond_order": 0.58, "charge": -0.6, "hydrogen_bonds_accepted": 0, "angle_from_the_leaving_atom": 97}, {"atoms": "Ge2–F4", "group": "F", "length_ang": 1.772, "bond_order": 0.6, "charge": -0.55, "hydrogen_bonds_accepted": 1, "angle_from_the_leaving_atom": 115}, {"atoms": "Ge2–O11", "group": "OH(P)", "length_ang": 2.232, "bond_order": 0.25, "charge": -0.86, "hydrogen_bonds_accepted": 0, "angle_from_the_leaving_atom": 84}], "other_changing_bonds": [{"atoms": "O11–H27", "length_ang": 1.152, "bond_order": 0.47}, {"atoms": "O14–H27", "length_ang": 1.276, "bond_order": 0.36}]}, {"point": "intermediate 1", "what": "an adduct", "molecules": "GeSiH₆PO₆F₂⁻ + H₃O⁺ + 2 H₂O", "free_energy_at_25_C_kJ_per_mol": {"ωB97M-V": -8.9, "PBE0-D3(BJ)": -7.5, "r²SCAN-D4": -20.5, "LC-ωPBE-D3(BJ)": -4.3, "ωB97M-V in C-PCM": -4.0}, "energy_without_thermal_terms_by_ωB97M-V_kJ_per_mol": -90.9, "centre": "Ge2", "centre's_charge": 1.81, "centre's_neighbours": [{"atoms": "Ge2–O5", "group": "O(Si), which leaves", "length_ang": 1.767, "bond_order": 0.75, "charge": -0.97, "hydrogen_bonds_accepted": 0}, {"atoms": "Ge2–O1", "group": "OH", "length_ang": 1.79, "bond_order": 0.74, "charge": -0.83, "hydrogen_bonds_accepted": 1, "angle_from_the_leaving_atom": 125}, {"atoms": "Ge2–F3", "group": "F", "length_ang": 1.869, "bond_order": 0.47, "charge": -0.61, "hydrogen_bonds_accepted": 1, "angle_from_the_leaving_atom": 92}, {"atoms": "Ge2–F4", "group": "F", "length_ang": 1.85, "bond_order": 0.48, "charge": -0.59, "hydrogen_bonds_accepted": 1, "angle_from_the_leaving_atom": 91}, {"atoms": "Ge2–O11", "group": "O(P)", "length_ang": 1.823, "bond_order": 0.61, "charge": -0.94, "hydrogen_bonds_accepted": 0, "angle_from_the_leaving_atom": 117}]}, {"point": "saddle 2", "what": "Between the two ends of its descents, Ge2–O14 forms.", "unstable_mode_per_cm": "56i", "that_mode_mostly_changes": ["Ge2–O14"], "free_energy_at_25_C_kJ_per_mol": {"ωB97M-V": 4.4, "PBE0-D3(BJ)": 5.1, "r²SCAN-D4": -8.1, "LC-ωPBE-D3(BJ)": 6.2, "ωB97M-V in C-PCM": 0.2}, "energy_without_thermal_terms_by_ωB97M-V_kJ_per_mol": -64.9, "centre": "Ge2", "centre's_charge": 1.82, "centre's_neighbours": [{"atoms": "Ge2–O5", "group": "O(Si), which leaves", "length_ang": 1.81, "bond_order": 0.66, "charge": -0.95, "hydrogen_bonds_accepted": 1}, {"atoms": "Ge2–O1", "group": "OH", "length_ang": 1.805, "bond_order": 0.68, "charge": -0.81, "hydrogen_bonds_accepted": 1, "angle_from_the_leaving_atom": 112}, {"atoms": "Ge2–F3", "group": "F", "length_ang": 1.778, "bond_order": 0.6, "charge": -0.58, "hydrogen_bonds_accepted": 0, "angle_from_the_leaving_atom": 140}, {"atoms": "Ge2–F4", "group": "F", "length_ang": 1.827, "bond_order": 0.53, "charge": -0.6, "hydrogen_bonds_accepted": 0, "angle_from_the_leaving_atom": 89}, {"atoms": "Ge2–O10", "group": "O(P)", "length_ang": 1.876, "bond_order": 0.54, "charge": -0.96, "hydrogen_bonds_accepted": 0, "angle_from_the_leaving_atom": 91}, {"atoms": "Ge2–O14", "group": "OH₂", "length_ang": 2.973, "bond_order": 0.06, "charge": -0.73, "hydrogen_bonds_accepted": 1, "angle_from_the_leaving_atom": 73}], "other_imaginary_modes_counted_as_real_per_cm": ["3i"]}, {"point": "intermediate 2", "what": "an adduct", "molecules": "GeSiH₉PO₇F₂ + 2 H₂O", "free_energy_at_25_C_kJ_per_mol": {"ωB97M-V": -18.6, "PBE0-D3(BJ)": -12.9, "r²SCAN-D4": -30.4, "LC-ωPBE-D3(BJ)": -13.9, "ωB97M-V in C-PCM": -27.9}, "energy_without_thermal_terms_by_ωB97M-V_kJ_per_mol": -92.7, "centre": "Ge2", "centre's_charge": 1.78, "centre's_neighbours": [{"atoms": "Ge2–O5", "group": "O(Si), which leaves", "length_ang": 1.87, "bond_order": 0.55, "charge": -0.96, "hydrogen_bonds_accepted": 1}, {"atoms": "Ge2–O1", "group": "OH", "length_ang": 1.833, "bond_order": 0.65, "charge": -0.85, "hydrogen_bonds_accepted": 1, "angle_from_the_leaving_atom": 97}, {"atoms": "Ge2–F3", "group": "F", "length_ang": 1.817, "bond_order": 0.54, "charge": -0.62, "hydrogen_bonds_accepted": 0, "angle_from_the_leaving_atom": 168}, {"atoms": "Ge2–F4", "group": "F", "length_ang": 1.821, "bond_order": 0.52, "charge": -0.61, "hydrogen_bonds_accepted": 0, "angle_from_the_leaving_atom": 91}, {"atoms": "Ge2–O10", "group": "O(P)", "length_ang": 1.921, "bond_order": 0.48, "charge": -0.95, "hydrogen_bonds_accepted": 0, "angle_from_the_leaving_atom": 91}, {"atoms": "Ge2–O14", "group": "OH₂", "length_ang": 2.058, "bond_order": 0.37, "charge": -0.67, "hydrogen_bonds_accepted": 0, "angle_from_the_leaving_atom": 84}]}, {"point": "saddle 3", "what": "Between the two ends of its descents, H23 moves from O11 to O5.", "unstable_mode_per_cm": "357i", "that_mode_mostly_changes": ["O11–H23", "O5–H23"], "free_energy_at_25_C_kJ_per_mol": {"ωB97M-V": -13.3, "PBE0-D3(BJ)": -9.9, "r²SCAN-D4": -27.8, "LC-ωPBE-D3(BJ)": -10.8, "ωB97M-V in C-PCM": -20.7}, "energy_without_thermal_terms_by_ωB97M-V_kJ_per_mol": -83.4, "note": "By ωB97M-V, with the thermal terms, it lies under a neighbouring minimum, and so is no barrier from that side.", "centre": "Ge2", "centre's_charge": 1.79, "centre's_neighbours": [{"atoms": "Ge2–O5", "group": "OH(Si), which leaves", "length_ang": 1.938, "bond_order": 0.46, "charge": -0.87, "hydrogen_bonds_accepted": 0}, {"atoms": "Ge2–O1", "group": "OH", "length_ang": 1.831, "bond_order": 0.65, "charge": -0.85, "hydrogen_bonds_accepted": 1, "angle_from_the_leaving_atom": 90}, {"atoms": "Ge2–F3", "group": "F", "length_ang": 1.806, "bond_order": 0.55, "charge": -0.61, "hydrogen_bonds_accepted": 0, "angle_from_the_leaving_atom": 174}, {"atoms": "Ge2–F4", "group": "F", "length_ang": 1.818, "bond_order": 0.52, "charge": -0.61, "hydrogen_bonds_accepted": 0, "angle_from_the_leaving_atom": 87}, {"atoms": "Ge2–O10", "group": "O(P)", "length_ang": 1.892, "bond_order": 0.52, "charge": -0.96, "hydrogen_bonds_accepted": 0, "angle_from_the_leaving_atom": 90}, {"atoms": "Ge2–O14", "group": "OH₂", "length_ang": 2.029, "bond_order": 0.39, "charge": -0.67, "hydrogen_bonds_accepted": 0, "angle_from_the_leaving_atom": 88}], "other_changing_bonds": [{"atoms": "O5–H23", "length_ang": 1.144, "bond_order": 0.47}, {"atoms": "O11–H23", "length_ang": 1.271, "bond_order": 0.35}]}, {"point": "intermediate 3", "what": "an adduct", "molecules": "GeSiH₉PO₇F₂ + 2 H₂O", "free_energy_at_25_C_kJ_per_mol": {"ωB97M-V": -9.7, "PBE0-D3(BJ)": -4.6, "r²SCAN-D4": -21.0, "LC-ωPBE-D3(BJ)": -6.0, "ωB97M-V in C-PCM": -17.0}, "energy_without_thermal_terms_by_ωB97M-V_kJ_per_mol": -84.3, "centre": "Ge2", "centre's_charge": 1.79, "centre's_neighbours": [{"atoms": "Ge2–O5", "group": "OH(Si), which leaves", "length_ang": 1.973, "bond_order": 0.42, "charge": -0.84, "hydrogen_bonds_accepted": 0}, {"atoms": "Ge2–O1", "group": "OH", "length_ang": 1.822, "bond_order": 0.67, "charge": -0.85, "hydrogen_bonds_accepted": 1, "angle_from_the_leaving_atom": 94}, {"atoms": "Ge2–F3", "group": "F", "length_ang": 1.805, "bond_order": 0.55, "charge": -0.61, "hydrogen_bonds_accepted": 0, "angle_from_the_leaving_atom": 169}, {"atoms": "Ge2–F4", "group": "F", "length_ang": 1.815, "bond_order": 0.53, "charge": -0.6, "hydrogen_bonds_accepted": 0, "angle_from_the_leaving_atom": 86}, {"atoms": "Ge2–O10", "group": "O(P)", "length_ang": 1.873, "bond_order": 0.54, "charge": -0.96, "hydrogen_bonds_accepted": 0, "angle_from_the_leaving_atom": 90}, {"atoms": "Ge2–O14", "group": "OH₂", "length_ang": 2.027, "bond_order": 0.39, "charge": -0.67, "hydrogen_bonds_accepted": 0, "angle_from_the_leaving_atom": 83}]}, {"point": "saddle 4", "what": "Between the two ends of its descents, H19 moves from O14 to O7.", "unstable_mode_per_cm": "372i", "that_mode_mostly_changes": ["O14–H19", "O7–H19"], "free_energy_at_25_C_kJ_per_mol": {"ωB97M-V": -0.5, "PBE0-D3(BJ)": 4.1, "r²SCAN-D4": -14.1, "LC-ωPBE-D3(BJ)": 3.6, "ωB97M-V in C-PCM": -4.6}, "energy_without_thermal_terms_by_ωB97M-V_kJ_per_mol": -68.7, "note": "By ωB97M-V, with the thermal terms, it lies under a neighbouring minimum, and so is no barrier from that side.", "centre": "Ge2", "centre's_charge": 1.77, "centre's_neighbours": [{"atoms": "Ge2–O5", "group": "OH(Si), which leaves", "length_ang": 2.058, "bond_order": 0.35, "charge": -0.82, "hydrogen_bonds_accepted": 0}, {"atoms": "Ge2–O1", "group": "OH", "length_ang": 1.814, "bond_order": 0.7, "charge": -0.9, "hydrogen_bonds_accepted": 0, "angle_from_the_leaving_atom": 91}, {"atoms": "Ge2–F3", "group": "F", "length_ang": 1.834, "bond_order": 0.51, "charge": -0.59, "hydrogen_bonds_accepted": 1, "angle_from_the_leaving_atom": 174}, {"atoms": "Ge2–F4", "group": "F", "length_ang": 1.815, "bond_order": 0.53, "charge": -0.61, "hydrogen_bonds_accepted": 0, "angle_from_the_leaving_atom": 85}, {"atoms": "Ge2–O10", "group": "O(P)", "length_ang": 1.929, "bond_order": 0.48, "charge": -0.96, "hydrogen_bonds_accepted": 0, "angle_from_the_leaving_atom": 87}, {"atoms": "Ge2–O14", "group": "OH", "length_ang": 1.899, "bond_order": 0.55, "charge": -0.77, "hydrogen_bonds_accepted": 1, "angle_from_the_leaving_atom": 86}], "other_changing_bonds": [{"atoms": "O7–H19", "length_ang": 1.129, "bond_order": 0.5}, {"atoms": "O14–H19", "length_ang": 1.301, "bond_order": 0.33}]}, {"point": "intermediate 4", "what": "an adduct", "molecules": "GeSiH₉PO₇F₂ + 2 H₂O", "free_energy_at_25_C_kJ_per_mol": {"ωB97M-V": 1.1, "PBE0-D3(BJ)": 7.0, "r²SCAN-D4": -11.2, "LC-ωPBE-D3(BJ)": 6.0, "ωB97M-V in C-PCM": -7.2}, "energy_without_thermal_terms_by_ωB97M-V_kJ_per_mol": -72.3, "centre": "Ge2", "centre's_charge": 1.78, "centre's_neighbours": [{"atoms": "Ge2–O5", "group": "OH(Si), which leaves", "length_ang": 2.075, "bond_order": 0.35, "charge": -0.81, "hydrogen_bonds_accepted": 0}, {"atoms": "Ge2–O1", "group": "OH", "length_ang": 1.831, "bond_order": 0.65, "charge": -0.85, "hydrogen_bonds_accepted": 1, "angle_from_the_leaving_atom": 174}, {"atoms": "Ge2–F3", "group": "F", "length_ang": 1.816, "bond_order": 0.53, "charge": -0.61, "hydrogen_bonds_accepted": 0, "angle_from_the_leaving_atom": 83}, {"atoms": "Ge2–F4", "group": "F", "length_ang": 1.816, "bond_order": 0.53, "charge": -0.62, "hydrogen_bonds_accepted": 0, "angle_from_the_leaving_atom": 87}, {"atoms": "Ge2–O10", "group": "O(P)", "length_ang": 1.939, "bond_order": 0.46, "charge": -0.95, "hydrogen_bonds_accepted": 0, "angle_from_the_leaving_atom": 84}, {"atoms": "Ge2–O14", "group": "OH", "length_ang": 1.872, "bond_order": 0.58, "charge": -0.82, "hydrogen_bonds_accepted": 1, "angle_from_the_leaving_atom": 87}], "imaginary_modes_counted_as_real_per_cm": ["30i"]}, {"point": "saddle 5", "what": "Between the two ends of its descents, Ge2–O5 breaks.", "unstable_mode_per_cm": "88i", "that_mode_mostly_changes": ["Ge2–O5"], "free_energy_at_25_C_kJ_per_mol": {"ωB97M-V": 15.1, "PBE0-D3(BJ)": 17.7, "r²SCAN-D4": 4.8, "LC-ωPBE-D3(BJ)": 20.0, "ωB97M-V in C-PCM": 4.4}, "energy_without_thermal_terms_by_ωB97M-V_kJ_per_mol": -55.2, "centre": "Ge2", "centre's_charge": 1.82, "centre's_neighbours": [{"atoms": "Ge2–O5", "group": "OH(Si), which leaves", "length_ang": 2.809, "bond_order": 0.07, "charge": -0.89, "hydrogen_bonds_accepted": 0}, {"atoms": "Ge2–O1", "group": "OH", "length_ang": 1.79, "bond_order": 0.72, "charge": -0.84, "hydrogen_bonds_accepted": 1, "angle_from_the_leaving_atom": 172}, {"atoms": "Ge2–F3", "group": "F", "length_ang": 1.78, "bond_order": 0.59, "charge": -0.58, "hydrogen_bonds_accepted": 0, "angle_from_the_leaving_atom": 74}, {"atoms": "Ge2–F4", "group": "F", "length_ang": 1.817, "bond_order": 0.55, "charge": -0.62, "hydrogen_bonds_accepted": 0, "angle_from_the_leaving_atom": 90}, {"atoms": "Ge2–O10", "group": "O(P)", "length_ang": 1.936, "bond_order": 0.47, "charge": -0.95, "hydrogen_bonds_accepted": 0, "angle_from_the_leaving_atom": 82}, {"atoms": "Ge2–O14", "group": "OH", "length_ang": 1.825, "bond_order": 0.67, "charge": -0.82, "hydrogen_bonds_accepted": 1, "angle_from_the_leaving_atom": 69}], "other_imaginary_modes_counted_as_real_per_cm": ["58i"]}, {"point": "the products' complex", "molecules": "GeH₄PO₆F₂⁻ + SiH₄O + H₃O⁺ + H₂O", "free_energy_at_25_C_kJ_per_mol": {"ωB97M-V": 5.4, "PBE0-D3(BJ)": 3.2, "r²SCAN-D4": -6.7, "LC-ωPBE-D3(BJ)": 6.4, "ωB97M-V in C-PCM": 5.4}, "energy_without_thermal_terms_by_ωB97M-V_kJ_per_mol": -70.9, "centre": "Ge2", "centre's_charge": 1.82, "centre's_neighbours": [{"atoms": "Ge2–O5", "group": "OH(Si), which leaves", "length_ang": 3.759, "bond_order": 0, "charge": -0.87, "hydrogen_bonds_accepted": 1}, {"atoms": "Ge2–O1", "group": "OH", "length_ang": 1.776, "bond_order": 0.79, "charge": -0.86, "hydrogen_bonds_accepted": 0}, {"atoms": "Ge2–F3", "group": "F", "length_ang": 1.832, "bond_order": 0.5, "charge": -0.59, "hydrogen_bonds_accepted": 1}, {"atoms": "Ge2–F4", "group": "F", "length_ang": 1.881, "bond_order": 0.46, "charge": -0.61, "hydrogen_bonds_accepted": 1}, {"atoms": "Ge2–O10", "group": "O(P)", "length_ang": 1.827, "bond_order": 0.6, "charge": -0.94, "hydrogen_bonds_accepted": 0}, {"atoms": "Ge2–O14", "group": "OH", "length_ang": 1.796, "bond_order": 0.72, "charge": -0.83, "hydrogen_bonds_accepted": 1}]}], "barrier": {"at_25_C_kJ_per_mol": {"ωB97M-V": 37.0, "PBE0-D3(BJ)": 33.3, "r²SCAN-D4": 36.6, "LC-ωPBE-D3(BJ)": 38.1, "ωB97M-V in C-PCM": 33.3}, "range_over_the_methods_kJ_per_mol": 4.8, "that_range_as_percent_of_ωB97M-V's_barrier": 13, "by_ωB97M-V_it_runs": "from intermediate 5, a side well that is reached more easily than that top, to saddle 5", "its_parts_by_ωB97M-V_kJ_per_mol": {"energy_in_a_vacuum": 4.1, "the_continuum": 45.1, "zero_point_energy": -10.3, "thermal_enthalpy": 0.5, "minus_T_times_entropy": -2.4}, "the_same_rise_by_the_structures'_B3LYP-D4_kJ_per_mol": 40.3}, "rates": [{"celsius": 25, "barrier_by_ωB97M-V_kJ_per_mol": 37.0, "log10_of_the_rate_per_second_with_1_mol_per_L_of_etchant": {"ωB97M-V": 6.3, "PBE0-D3(BJ)": 7.0, "r²SCAN-D4": 6.4, "LC-ωPBE-D3(BJ)": 6.1, "ωB97M-V in C-PCM": 7.0}}, {"celsius": 80, "barrier_by_ωB97M-V_kJ_per_mol": 36.9, "log10_of_the_rate_per_second_with_1_mol_per_L_of_etchant": {"ωB97M-V": 7.4, "PBE0-D3(BJ)": 7.9, "r²SCAN-D4": 7.5, "LC-ωPBE-D3(BJ)": 7.2, "ωB97M-V in C-PCM": 7.9}}, {"celsius": 160, "barrier_by_ωB97M-V_kJ_per_mol": 45.3, "log10_of_the_rate_per_second_with_1_mol_per_L_of_etchant": {"ωB97M-V": 7.5, "PBE0-D3(BJ)": 7.2, "r²SCAN-D4": 8.5, "LC-ωPBE-D3(BJ)": 6.9, "ωB97M-V in C-PCM": 6.9}}], "another_path": {"mechanism": "associative: the centre takes a new group, and the bond breaks afterwards", "points": ["the reactants' complex", "saddle 1", "intermediate 1", "saddle 2", "intermediate 2", "saddle 3", "intermediate 3", {"point": "saddle 6", "what": "Between the two ends of its descents, Ge2–O5 breaks and H27 moves from O1 to O12.", "unstable_mode_per_cm": "58i", "that_mode_mostly_changes": ["Ge2–O5"], "free_energy_at_25_C_kJ_per_mol": {"ωB97M-V": 22.9, "PBE0-D3(BJ)": 24.0, "r²SCAN-D4": 11.6, "LC-ωPBE-D3(BJ)": 24.3, "ωB97M-V in C-PCM": 20.4}, "energy_without_thermal_terms_by_ωB97M-V_kJ_per_mol": -51.2, "centre": "Ge2", "centre's_charge": 1.83, "centre's_neighbours": [{"atoms": "Ge2–O5", "group": "OH(Si), which leaves", "length_ang": 3.017, "bond_order": 0.05, "charge": -0.91, "hydrogen_bonds_accepted": 0}, {"atoms": "Ge2–O1", "group": "OH", "length_ang": 1.81, "bond_order": 0.68, "charge": -0.79, "hydrogen_bonds_accepted": 1, "angle_from_the_leaving_atom": 73}, {"atoms": "Ge2–F3", "group": "F", "length_ang": 1.775, "bond_order": 0.59, "charge": -0.59, "hydrogen_bonds_accepted": 0, "angle_from_the_leaving_atom": 173}, {"atoms": "Ge2–F4", "group": "F", "length_ang": 1.83, "bond_order": 0.53, "charge": -0.62, "hydrogen_bonds_accepted": 0, "angle_from_the_leaving_atom": 93}, {"atoms": "Ge2–O10", "group": "O(P)", "length_ang": 1.886, "bond_order": 0.52, "charge": -0.96, "hydrogen_bonds_accepted": 0, "angle_from_the_leaving_atom": 80}, {"atoms": "Ge2–O14", "group": "OH", "length_ang": 1.801, "bond_order": 0.7, "charge": -0.81, "hydrogen_bonds_accepted": 1, "angle_from_the_leaving_atom": 73}], "other_changing_bonds": [{"atoms": "O1–H27", "length_ang": 1.461, "bond_order": 0.21}, {"atoms": "O12–H27", "length_ang": 1.046, "bond_order": 0.61}]}, "the products' complex"], "barrier_at_25_C_kJ_per_mol": {"ωB97M-V": 44.8, "PBE0-D3(BJ)": 39.6, "r²SCAN-D4": 43.5, "LC-ωPBE-D3(BJ)": 42.4, "ωB97M-V in C-PCM": 48.3}}, "other_minima": [{"point": "intermediate 5", "what": "an adduct", "molecules": "GeSiH₉PO₇F₂ + 2 H₂O", "free_energy_at_25_C_kJ_per_mol": {"ωB97M-V": -21.9, "PBE0-D3(BJ)": -15.6, "r²SCAN-D4": -31.8, "LC-ωPBE-D3(BJ)": -18.1, "ωB97M-V in C-PCM": -21.8}, "energy_without_thermal_terms_by_ωB97M-V_kJ_per_mol": -104.4, "centre": "Ge2", "centre's_charge": 1.8, "centre's_neighbours": [{"atoms": "Ge2–O5", "group": "O(Si), which leaves", "length_ang": 1.841, "bond_order": 0.59, "charge": -0.97, "hydrogen_bonds_accepted": 1}, {"atoms": "Ge2–O1", "group": "OH₂", "length_ang": 1.958, "bond_order": 0.45, "charge": -0.68, "hydrogen_bonds_accepted": 0, "angle_from_the_leaving_atom": 90}, {"atoms": "Ge2–F3", "group": "F", "length_ang": 1.804, "bond_order": 0.55, "charge": -0.61, "hydrogen_bonds_accepted": 0, "angle_from_the_leaving_atom": 179}, {"atoms": "Ge2–F4", "group": "F", "length_ang": 1.814, "bond_order": 0.53, "charge": -0.61, "hydrogen_bonds_accepted": 0, "angle_from_the_leaving_atom": 91}, {"atoms": "Ge2–O10", "group": "O(P)", "length_ang": 1.874, "bond_order": 0.54, "charge": -0.96, "hydrogen_bonds_accepted": 0, "angle_from_the_leaving_atom": 92}, {"atoms": "Ge2–O14", "group": "OH₂", "length_ang": 1.99, "bond_order": 0.42, "charge": -0.66, "hydrogen_bonds_accepted": 0, "angle_from_the_leaving_atom": 92}]}], "ways_into_side_wells": [{"from": "intermediate 1", "to": "intermediate 5", "point": "saddle 7", "what": "Between the two ends of its descents, Ge2–O14 forms and H22 moves from O12 to O1.", "unstable_mode_per_cm": "99i", "that_mode_mostly_changes": ["Ge2–O14"], "free_energy_at_25_C_kJ_per_mol": {"ωB97M-V": 7.8, "PBE0-D3(BJ)": 10.3, "r²SCAN-D4": -2.4, "LC-ωPBE-D3(BJ)": 10.2, "ωB97M-V in C-PCM": 7.3}, "energy_without_thermal_terms_by_ωB97M-V_kJ_per_mol": -60.1, "centre": "Ge2", "centre's_charge": 1.82, "centre's_neighbours": [{"atoms": "Ge2–O5", "group": "O(Si), which leaves", "length_ang": 1.811, "bond_order": 0.66, "charge": -0.95, "hydrogen_bonds_accepted": 1}, {"atoms": "Ge2–O1", "group": "OH", "length_ang": 1.806, "bond_order": 0.68, "charge": -0.81, "hydrogen_bonds_accepted": 1, "angle_from_the_leaving_atom": 111}, {"atoms": "Ge2–F3", "group": "F", "length_ang": 1.777, "bond_order": 0.6, "charge": -0.58, "hydrogen_bonds_accepted": 0, "angle_from_the_leaving_atom": 140}, {"atoms": "Ge2–F4", "group": "F", "length_ang": 1.827, "bond_order": 0.53, "charge": -0.6, "hydrogen_bonds_accepted": 0, "angle_from_the_leaving_atom": 89}, {"atoms": "Ge2–O10", "group": "O(P)", "length_ang": 1.878, "bond_order": 0.54, "charge": -0.95, "hydrogen_bonds_accepted": 0, "angle_from_the_leaving_atom": 91}, {"atoms": "Ge2–O14", "group": "OH₂", "length_ang": 3.041, "bond_order": 0.06, "charge": -0.8, "hydrogen_bonds_accepted": 0, "angle_from_the_leaving_atom": 70}], "other_changing_bonds": [{"atoms": "O1–H22", "length_ang": 1.517, "bond_order": 0.19}, {"atoms": "O12–H22", "length_ang": 1.034, "bond_order": 0.63}], "other_imaginary_modes_counted_as_real_per_cm": ["11i"]}], "net_reaction": {"about": "That bond's reaction with the neutral reagent, between separate molecules in the continuum with no explicit water, each at 1 mol/L but for water, which is pure. Against eight measured equilibria, ωB97M-V's net reactions are 28 kJ/mol (109%) too favourable for the four in which HF replaces a borate's OH, and 6 (47%) off on average for the rest.", "smiles": "O=P(O)(O)O + [OH][Ge]([F])([F])[O][SiH3] >> O=P(O)(O)[O][Ge]([OH])([F])[F] + O[SiH3]", "free_energy_at_25_C_kJ_per_mol": {"ωB97M-V": 15.4, "PBE0-D3(BJ)": 15.1, "r²SCAN-D4": 14.9, "LC-ωPBE-D3(BJ)": 15.8, "CCSD(T)": 16.9, "ωB97M-V in C-PCM": 23.2}, "energy_without_thermal_terms_by_ωB97M-V_kJ_per_mol": 12.1}, "other_saddles_or_held_points": {"about": "These are the structures' own B3LYP-D4 energies, with no thermal terms, above the reactants' complex. None is on the paths above.", "list": [{"between": ["the products' complex", "intermediate 1"], "is_a_saddle": true, "energy_kJ_per_mol": 24.4, "changing_bonds_ang": ["Ge–O 2.92"]}]}, "starts_in_the_search": 9369, "series": ["Ge–OSiH₃, with OH or F on the centre, in which what changes is the number of F groups on the centre", "Ge(OH)F₂–OSiH₃ with each etchant"], "structures_ang": {"the separate cluster": ["O -0.495 -1.999 0.074", "Ge -1.225 -0.424 0.258", "F -2.601 -0.207 -0.789", "F -1.912 -0.199 1.846", "O -0.098 0.848 -0.045", "Si 1.522 1.114 -0.334", "H -1.110 -2.737 0.234", "H 1.848 0.696 -1.716", "H 2.334 0.344 0.635", "H 1.737 2.566 -0.162"], "the reactants' complex": ["O -0.220 -1.504 2.877", "Ge -0.539 -2.345 1.388", "F -1.113 -3.898 1.978", "F -2.002 -1.863 0.536", "O 0.718 -2.822 0.284", "Si 2.138 -2.202 -0.327", "O 1.474 2.084 0.336", "P 0.327 1.293 1.049", "O -0.956 2.167 0.842", "O 0.685 0.978 2.456", "O 0.071 -0.066 0.288", "O -3.121 0.763 0.965", "O 0.934 2.551 -2.202", "O -0.633 0.250 -2.128", "H 0.150 -0.582 2.770", "H 1.879 -1.475 -1.588", "H 2.795 -1.317 0.659", "H 2.994 -3.380 -0.600", "H -3.755 0.981 0.263", "H -1.836 1.649 0.894", "H 1.303 2.318 -0.631", "H -2.834 -0.151 0.776", "H -0.279 -0.455 -2.693", "H 0.455 3.381 -2.364", "H 1.706 2.581 -2.792", "H -0.100 1.051 -2.339", "H -0.244 0.013 -0.698"], "saddle 1": ["O -0.058 -1.463 2.909", "Ge -0.128 -2.161 1.305", "F -0.358 -3.847 1.840", "F -1.673 -2.136 0.437", "O 1.276 -2.460 0.295", "Si 2.587 -1.569 -0.201", "O 1.037 2.206 0.396", "P -0.031 1.317 1.118", "O -1.412 1.965 0.764", "O 0.279 1.183 2.563", "O -0.040 -0.109 0.429", "O -3.299 0.214 0.601", "O 0.582 2.403 -2.209", "O -0.593 -0.024 -1.932", "H 0.089 -0.481 2.905", "H 3.669 -2.547 -0.457", "H 2.277 -0.835 -1.449", "H 3.003 -0.617 0.854", "H -3.838 0.317 -0.199", "H -2.193 1.305 0.703", "H 0.894 2.344 -0.589", "H -2.825 -0.631 0.484", "H -0.136 -0.725 -2.426", "H 0.004 3.140 -2.467", "H 1.373 2.485 -2.768", "H -0.180 0.834 -2.214", "H -0.308 -0.111 -0.691"], "intermediate 1": ["O 0.689 -1.030 -1.993", "Ge -0.275 -1.270 -0.504", "F 1.169 -2.077 0.366", "F -1.680 -0.376 -1.308", "O -1.315 -2.664 -0.190", "Si -1.054 -4.052 0.682", "O 1.492 -0.413 2.521", "P 0.869 0.706 1.595", "O 2.039 1.092 0.619", "O 0.352 1.824 2.419", "O -0.269 0.063 0.740", "O -1.273 2.208 -1.344", "O -1.500 3.198 0.955", "O 1.230 1.679 -1.823", "H 1.547 -1.480 -1.914", "H -2.335 -4.796 0.646", "H -0.702 -3.741 2.088", "H 0.013 -4.879 0.071", "H 1.653 -1.243 2.021", "H 1.779 1.415 -0.297", "H -1.573 1.257 -1.304", "H -0.286 2.141 -1.568", "H -1.362 2.626 -0.381", "H -1.297 4.147 0.957", "H -0.829 2.774 1.550", "H 1.138 0.745 -2.131", "H 1.780 2.147 -2.472"], "saddle 2": ["O 1.043 0.201 -2.444", "Ge 0.495 -0.795 -1.043", "F 1.854 -1.812 -0.514", "F -0.075 -2.207 -2.052", "O -1.227 -0.445 -0.608", "Si -2.615 -1.216 -1.114", "O 0.860 3.003 0.214", "P 0.560 1.716 0.928", "O 1.188 1.764 2.354", "O 1.112 0.477 0.190", "O -0.991 1.486 1.127", "O 1.188 2.735 -2.239", "O 0.868 -0.477 3.566", "O -0.055 -2.123 1.561", "H 1.113 1.714 -2.384", "H -3.721 -0.466 -0.473", "H -2.762 -1.150 -2.586", "H -2.646 -2.624 -0.658", "H -0.970 -2.394 1.737", "H 1.085 0.886 2.882", "H 0.456 3.158 -2.723", "H 1.040 2.902 -1.198", "H -1.311 0.764 0.511", "H 1.703 -0.847 3.892", "H 0.555 -1.107 2.867", "H 0.441 -2.955 1.511", "H 0.813 -0.188 -3.304"], "intermediate 2": ["O 0.579 0.137 -2.420", "Ge 0.448 -0.981 -0.973", "F 2.117 -1.672 -1.159", "F -0.252 -2.404 -1.869", "O -1.264 -0.455 -0.437", "Si -2.716 -1.181 -0.755", "O 1.340 2.902 0.303", "P 0.748 1.605 0.889", "O 1.231 1.589 2.369", "O 1.234 0.369 0.145", "O -0.809 1.651 0.850", "O 1.168 2.756 -2.202", "O 0.489 -0.833 3.112", "O 0.401 -2.154 0.717", "H 0.916 1.800 -2.346", "H -2.998 -1.221 -2.210", "H -2.773 -2.556 -0.205", "H -3.745 -0.347 -0.086", "H 1.164 -2.757 0.748", "H 0.986 0.718 2.815", "H 0.431 3.279 -2.556", "H 1.274 2.925 -0.750", "H -1.173 0.827 0.347", "H -0.373 -0.852 3.562", "H 1.098 -1.302 3.706", "H 0.412 -1.654 1.581", "H 0.067 -0.188 -3.176"], "saddle 3": ["O 0.425 0.001 -2.451", "Ge 0.517 -1.006 -0.924", "F 2.162 -1.669 -1.261", "F -0.291 -2.487 -1.599", "O -1.249 -0.398 -0.403", "Si -2.742 -1.017 -0.863", "O 1.297 2.890 0.232", "P 0.749 1.591 0.886", "O 1.379 1.628 2.318", "O 1.292 0.360 0.132", "O -0.770 1.540 0.927", "O 0.805 2.685 -2.264", "O 0.741 -0.810 3.174", "O 0.569 -2.076 0.798", "H 0.633 1.708 -2.362", "H -3.734 -0.058 -0.327", "H -2.828 -1.084 -2.336", "H -2.944 -2.352 -0.261", "H 0.585 -1.589 1.672", "H 1.195 0.771 2.806", "H -0.020 3.122 -2.524", "H 1.107 2.905 -0.787", "H -1.156 0.539 0.246", "H -0.088 -0.832 3.681", "H 1.392 -1.270 3.728", "H -0.100 -2.779 0.863", "H 1.074 -0.311 -3.101"], "intermediate 3": ["O 0.459 -0.016 -2.384", "Ge 0.453 -1.001 -0.851", "F 2.098 -1.720 -1.033", "F -0.347 -2.456 -1.582", "O -1.371 -0.446 -0.338", "Si -2.837 -1.243 -0.606", "O 1.271 2.959 0.051", "P 0.590 1.738 0.739", "O 1.123 1.841 2.214", "O 1.157 0.435 0.125", "O -0.916 1.756 0.661", "O 1.225 2.573 -2.482", "O 0.419 -0.565 3.161", "O 0.363 -2.019 0.900", "H 0.101 -0.505 -3.140", "H -3.857 -0.358 -0.001", "H -3.064 -1.387 -2.058", "H -2.810 -2.555 0.068", "H 1.080 -2.671 0.976", "H 0.891 1.015 2.729", "H 2.109 2.618 -2.879", "H 1.281 2.878 -0.978", "H -1.337 0.517 0.101", "H -0.454 -0.570 3.588", "H 1.021 -0.969 3.808", "H 0.390 -1.465 1.736", "H 0.963 1.614 -2.524"], "saddle 4": ["O 0.609 -1.925 1.686", "Ge -0.143 -1.378 0.127", "F -1.821 -2.003 0.525", "F 0.438 -2.891 -0.690", "O 1.642 -0.560 -0.487", "Si 3.017 -1.404 -1.013", "O -1.680 1.437 -1.010", "P -1.281 1.591 0.467", "O -0.399 2.860 0.686", "O -0.526 0.338 0.920", "O -2.515 1.854 1.370", "O 1.908 2.089 -0.376", "O -3.775 -0.367 1.583", "O -0.849 -0.770 -1.527", "H 0.490 -1.245 2.366", "H 3.331 -2.455 -0.028", "H 2.756 -1.976 -2.349", "H 4.090 -0.389 -1.077", "H -1.328 0.430 -1.382", "H 0.519 2.732 0.295", "H 2.698 2.320 0.142", "H -4.557 -0.422 1.011", "H -3.099 1.009 1.479", "H -3.131 -1.008 1.207", "H 1.709 0.443 -0.433", "H -0.174 -0.756 -2.224", "H 2.072 2.446 -1.265"], "intermediate 4": ["O 2.696 -0.008 0.087", "Ge 1.102 -0.646 -0.551", "F 1.129 -2.148 0.469", "F 1.752 -1.598 -1.954", "O -0.778 -1.340 -1.090", "Si -1.258 -2.968 -1.097", "O -0.130 2.482 -0.047", "P -0.333 1.595 1.212", "O 0.381 2.207 2.436", "O 0.153 0.181 0.924", "O -1.842 1.595 1.612", "O 2.830 1.627 2.237", "O -2.813 0.318 -0.528", "O 0.758 0.827 -1.654", "H 3.303 0.220 -0.633", "H -1.540 -3.427 0.278", "H -2.495 -3.014 -1.909", "H -0.175 -3.742 -1.725", "H 0.228 1.893 -0.850", "H 1.413 2.006 2.429", "H -3.001 0.933 -1.258", "H 3.153 1.102 2.986", "H -3.628 -0.199 -0.414", "H -2.392 1.169 0.889", "H -1.512 -0.676 -0.914", "H 0.166 0.602 -2.389", "H 2.833 1.009 1.453"], "saddle 5": ["O 2.910 -0.024 0.405", "Ge 1.415 -0.643 -0.363", "F 0.903 -2.132 0.468", "F 2.196 -1.694 -1.623", "O -1.108 -1.289 -1.413", "Si -1.486 -2.891 -1.638", "O -0.132 2.409 -0.229", "P -0.247 1.650 1.130", "O 0.461 2.440 2.249", "O 0.325 0.247 0.967", "O -1.733 1.613 1.578", "O 2.944 2.021 2.205", "O -3.083 0.212 -0.146", "O 0.896 0.557 -1.636", "H 3.711 -0.309 -0.062", "H -1.827 -3.547 -0.352", "H -2.645 -3.022 -2.558", "H -0.294 -3.521 -2.242", "H 0.268 1.791 -0.944", "H 1.504 2.305 2.276", "H -3.586 0.749 -0.782", "H 3.272 1.686 3.054", "H -3.736 -0.385 0.258", "H -2.336 1.101 0.940", "H -1.784 -0.726 -0.965", "H 0.175 0.144 -2.147", "H 3.015 1.260 1.571"], "the products' complex": ["O -2.204 -2.407 -1.952", "Ge -1.354 -1.359 -0.798", "F -2.470 0.027 -1.230", "F -0.145 -2.734 -0.366", "O -0.174 0.717 2.106", "Si 1.023 0.086 3.084", "O 2.007 -1.278 -0.109", "P 1.577 -0.275 -1.237", "O 2.218 -0.907 -2.539", "O 0.033 -0.330 -1.395", "O 2.061 1.105 -0.971", "O 0.343 2.524 0.330", "O -1.752 2.630 -1.108", "O -1.763 -1.145 0.937", "H -1.797 -3.289 -1.971", "H 1.036 -1.389 2.958", "H 0.758 0.469 4.492", "H 2.315 0.667 2.655", "H 1.388 -2.048 -0.035", "H 2.145 -0.365 -3.345", "H 1.057 2.042 -0.215", "H 0.107 1.865 1.068", "H -1.571 2.949 -2.006", "H -2.034 1.692 -1.213", "H -0.815 0.080 1.691", "H -1.492 -1.929 1.445", "H -0.497 2.601 -0.274"], "saddle 6": ["O 1.284 -1.908 0.563", "Ge 1.872 -0.456 -0.344", "F 3.459 -0.049 0.338", "F 2.562 -1.570 -1.622", "O -0.966 -0.962 -1.235", "Si -1.448 -0.190 -2.617", "O 0.293 2.660 -0.346", "P 0.246 1.949 1.061", "O 1.122 2.843 2.042", "O 0.932 0.576 0.924", "O -1.125 1.892 1.633", "O -0.629 -2.062 2.176", "O -2.254 -0.448 1.154", "O 1.481 0.765 -1.610", "H 1.483 -2.731 0.088", "H -0.458 -0.529 -3.663", "H -2.789 -0.672 -3.042", "H -1.526 1.280 -2.440", "H 0.740 2.083 -1.037", "H 2.044 2.980 1.761", "H -1.358 -1.400 1.823", "H -0.336 -1.752 3.052", "H -1.947 0.478 1.371", "H -3.201 -0.506 1.351", "H -1.496 -0.809 -0.420", "H 1.830 0.531 -2.484", "H 0.183 -1.994 1.520"], "intermediate 5": ["O 0.625 -0.089 -2.421", "Ge 0.450 -1.013 -0.704", "F 2.138 -1.622 -0.888", "F -0.165 -2.499 -1.544", "O -1.267 -0.374 -0.525", "Si -2.658 -0.845 -1.289", "O 0.855 2.976 0.301", "P 0.627 1.681 0.998", "O 1.351 1.700 2.397", "O 1.162 0.453 0.220", "O -0.897 1.398 1.317", "O 0.497 2.445 -2.356", "O 1.188 -0.843 3.239", "O 0.343 -2.015 1.012", "H 0.559 0.950 -2.389", "H -3.684 0.165 -0.933", "H -2.483 -0.874 -2.760", "H -3.109 -2.178 -0.820", "H 0.670 -1.550 1.845", "H 1.333 0.805 2.840", "H -0.382 2.761 -2.617", "H 0.616 2.734 -1.414", "H -1.266 0.736 0.657", "H 0.560 -0.991 3.966", "H 2.028 -1.227 3.544", "H -0.539 -2.373 1.217", "H 1.446 -0.312 -2.893"], "saddle 7": ["O 1.952 -0.490 -1.794", "Ge 0.757 -1.136 -0.604", "F 1.643 -2.051 0.635", "F 0.479 -2.718 -1.476", "O -0.932 -0.638 -1.025", "Si -2.011 -1.383 -2.055", "O 0.858 2.820 -0.119", "P 0.270 1.722 0.718", "O 0.391 2.115 2.225", "O 0.966 0.361 0.511", "O -1.271 1.508 0.441", "O 2.135 2.031 -2.107", "O -0.221 0.074 3.740", "O -1.103 -1.772 1.716", "H 2.053 -1.055 -2.577", "H -3.161 -0.451 -2.139", "H -1.425 -1.570 -3.401", "H -2.469 -2.680 -1.509", "H -0.786 -1.156 2.408", "H 0.138 1.374 2.866", "H 1.684 2.305 -2.926", "H 2.073 1.001 -2.043", "H -1.395 0.719 -0.162", "H -0.905 0.225 4.413", "H 0.549 -0.259 4.230", "H -1.854 -1.310 1.316", "H 1.586 2.415 -1.282"]}, "run_times": ["search by a learned potential (OrbMol-v2) plus a model of solvation (27 atoms): 601 s on 32 vCPUs (AMD EPYC).", "convergence of saddles, with the descents to their ends, by B3LYP-D4 in C-PCM water, in PySCF, 10 runs (27 atoms): 276 to 1,120 s each on 16 vCPUs (AMD EPYC, Intel Xeon).", "relaxation of the lowest candidates by B3LYP-D4 in C-PCM water, in PySCF, 8 runs (27 atoms): 339 to 824 s each on 16 vCPUs (AMD EPYC, Intel Xeon).", "vibrations by B3LYP-D4 in C-PCM water, in PySCF, 14 runs (27 atoms): 475 to 917 s each on 32 vCPUs (AMD EPYC, Intel Xeon).", "def2-TZVPD single points in PySCF, in four functionals in SMD water, and in ωB97M-V also in C-PCM and a vacuum, 17 runs (27 atoms): 530 to 1,572 s each on 8 vCPUs (AMD EPYC, Intel Xeon).", "search by a learned potential (OrbMol-v2) plus a model of solvation, 3 runs (6 to 10 atoms): 18 to 204 s each on 4 vCPUs (AMD EPYC).", "relaxation of the lowest candidates by B3LYP-D4 in C-PCM water, in PySCF, 5 runs (6 to 17 atoms): 17 to 276 s each on 4 vCPUs (AMD EPYC, Intel Xeon).", "vibrations by B3LYP-D4 in C-PCM water, in PySCF, 3 runs (6 to 10 atoms): 21 to 223 s each on 4 vCPUs (AMD EPYC).", "search by a learned potential (OrbMol-v2) plus a model of solvation, 3 runs (12 to 17 atoms): 90 to 428 s each on 16 vCPUs (AMD EPYC, Intel Xeon).", "vibrations by B3LYP-D4 in C-PCM water, in PySCF, 3 runs (12 to 17 atoms): 158 to 213 s each on 16 vCPUs (AMD EPYC).", "def2-TZVPD single points in PySCF, in four functionals in SMD water, and in ωB97M-V also in C-PCM and a vacuum, 6 runs (6 to 17 atoms): 39 to 305 s each on 4 vCPUs (AMD EPYC, Intel Xeon).", "relaxation of the lowest candidates by B3LYP-D4 in C-PCM water, in PySCF (12 atoms): 209 s on 8 vCPUs (AMD EPYC)."]}